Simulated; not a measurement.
{"material": "amorphous As₃₈Te₆₂", "nominal_atomic_percent": {"As": 38.0, "Te": 62.0}, "how_its_cells_were_made": "A learned potential (a NEP) cooled 6 melts of about 100 atoms (starting temperature 1200 K) at 0.7 K/ps, under 0.3 GPa, and another, PET-MAD, annealed them. VASP, in r²SCAN+rVV10 without spin, then relaxed each glass's atoms and volume at 0 K. The melts were cooled under a load, which was chosen to bring six trial glasses near their measured densities. So fast a quench leaves more disorder than a real glass has, and the composition may really crystallise or unmix.", "cell": "Number 4 of 6. One cell's values scatter about the glass's.", "atoms_in_the_cell": {"As": 38, "Te": 62}, "structure": {"method": "A learned potential's quench, last relaxed in r²SCAN+rVV10 by our DFT code.", "cubic_cell_side_angstrom": 14.811, "positions_angstrom": {"As": [[10.47, 5.49, 12.39], [12.79, 0.25, 2.21], [10.57, 8.57, 14.11], [3.04, 9.89, 7.32], [12.59, 2.93, 10.17], [4.25, 3.72, 7.18], [12.93, 5.87, 0.54], [6.95, 1.33, 0.56], [0.36, 7.93, 9.51], [2.8, 8.15, 4.24], [7.7, 7.2, 14.0], [8.22, 1.4, 13.25], [8.39, 4.83, 13.58], [3.05, 2.29, 5.51], [6.45, 9.37, 6.05], [6.91, 4.77, 11.54], [6.34, 3.95, 5.79], [10.64, 1.01, 13.89], [13.79, 4.08, 2.07], [7.62, 13.06, 0.68], [7.47, 11.65, 6.26], [5.19, 13.37, 1.2], [1.29, 1.31, 7.03], [11.96, 4.16, 13.85], [12.85, 4.16, 6.78], [6.35, 7.18, 11.89], [7.89, 12.1, 3.84], [10.67, 0.71, 6.8], [13.02, 11.15, 2.07], [14.45, 0.03, 5.57], [6.77, 10.22, 2.64], [10.08, 10.46, 0.89], [7.52, 2.28, 7.2], [7.66, 10.61, 0.39], [0.7, 7.26, 3.16], [2.42, 7.58, 6.63], [1.28, 4.9, 2.6], [4.75, 1.89, 14.38]], "Te": [[4.24, 5.94, 4.11], [6.64, 6.85, 3.09], [4.69, 14.14, 7.17], [12.79, 8.83, 10.36], [13.38, 13.34, 14.38], [4.79, 4.15, 13.02], [10.42, 1.28, 1.68], [2.2, 7.46, 11.9], [2.1, 1.58, 1.9], [13.49, 11.25, 12.43], [7.32, 3.68, 1.74], [5.5, 7.12, 0.55], [13.22, 8.97, 13.97], [9.61, 9.91, 12.04], [10.08, 3.3, 10.95], [7.12, 5.9, 8.13], [0.74, 10.89, 2.87], [9.64, 9.31, 3.25], [5.43, 2.66, 3.55], [12.41, 9.16, 3.7], [7.54, 13.63, 12.92], [1.76, 12.38, 0.38], [4.37, 14.8, 12.63], [0.15, 10.78, 5.87], [1.34, 4.37, 5.21], [4.14, 11.94, 5.27], [3.56, 6.09, 9.94], [1.53, 8.28, 0.9], [1.72, 0.75, 12.15], [8.44, 7.87, 10.36], [10.61, 13.21, 13.51], [5.27, 11.69, 9.99], [8.32, 7.46, 6.18], [12.06, 13.01, 3.68], [12.37, 5.85, 4.8], [11.26, 8.28, 7.99], [13.9, 4.25, 12.04], [13.76, 13.94, 8.87], [14.61, 8.18, 6.68], [4.37, 10.93, 1.55], [5.38, 9.18, 8.55], [4.97, 10.74, 12.56], [1.91, 13.97, 8.36], [10.46, 6.07, 1.56], [5.36, 1.87, 8.76], [0.13, 2.47, 0.2], [13.26, 0.54, 11.15], [10.09, 12.34, 9.4], [1.67, 10.21, 9.53], [1.63, 5.83, 14.21], [8.43, 0.59, 5.37], [1.31, 14.32, 3.59], [12.53, 5.87, 8.82], [9.49, 0.25, 9.16], [0.76, 3.29, 8.7], [5.71, 13.78, 3.81], [10.36, 3.33, 7.08], [13.06, 1.89, 4.38], [2.67, 3.11, 10.8], [2.09, 10.98, 12.84], [10.07, 11.43, 6.8], [10.15, 4.44, 3.85]]}}, "density": {"method": "The volume that VASP's r²SCAN+rVV10 gave after the learned potential's quench.", "known_error": "It was about 4% under the measured density in 32 chalcogenide glasses and films.", "g_per_cm3": 5.5}, "thermal_conductivity": {"method": "Calculated by the harmonic theory of Allen and Feldman, in r²SCAN+rVV10 without spin, by our plane-wave PAW DFT code. That relaxed the cell's atoms again at its volume, to 0.003 eV/Å, and found its force constants by perturbation theory, at 300 eV and Γ. They were interpolated to 4×4×4 wavevectors. The long-ranged forces of the Born charges are left out in this cell, where the filled and empty levels at that k-point, which may be a defect's, lie within 0.5 eV, and the levels there are smeared by 0.05 eV. A mode's diffusivity sums its couplings to the others by the heat flux, and we gave that sum's delta function a Gaussian's standard deviation of 0.29 meV, which is four spacings of the lower half of the modes. The modes have Bose–Einstein statistics, and the structure is frozen at every temperature. Anharmonicity, the long free paths of sound waves, any electrons' heat and a film's interfaces are left out.", "known_error": "It usually reads low, and it failed its check on changes. For about 35 chalcogenide glasses and films at room temperature, it gave a median of about 0.75 of the measured value, and 0.6 to 1.15 for eight in ten. Most bulk selenides read about 0.7, as did Ge₂Sb₂Te₅, the best-measured film, while one laboratory's films and two Te-rich glasses mostly read high. It followed the changes among bulk Ge–Ga–Se glasses, but among like tellurides it did worse than assuming none. Other temperatures are unchecked, and many such glasses soften or crystallise below 600 K.", "at_300_k_w_per_m_k": 0.135, "along_x_y_and_z_at_300_k_w_per_m_k": [0.143, 0.122, 0.14], "by_temperature_w_per_m_k": {"100 K": 0.128, "150 K": 0.132, "200 K": 0.134, "250 K": 0.135, "300 K": 0.135, "400 K": 0.136, "500 K": 0.136, "600 K": 0.136}}, "run_times": ["r²SCAN+rVV10 relaxation, perturbation theory and Allen–Feldman sums in our DFT code (100 atoms): 2,801 s on 16 vCPUs (AMD EPYC)."]}